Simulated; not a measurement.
{"material": "amorphous SiO₂/largely crystalline HfO₂ with an oxide layer of 75% In and 25% Ta", "family": "dipole layers between amorphous silica and largely crystalline hafnia", "design": {"dopant": "Ta", "codopant": "In", "share": 75}, "added_cations_1e14_per_cm2": {"In": 5.44, "Ta": 1.81}, "method": "Learned potentials made this structure. NEP89 quenched the two films, and PET-MAD relaxed them, and then, with every mass set to 25 u, melted the middle of the stack at 5000 K, held it at 3200 K for 4.5 ps, cooled it to 1400 K in 9 ps and then to 100 K, and relaxed it. r²SCAN at 500 eV (PAW, Γ point, dipole correction) then relaxed it for up to 12 steps, towards 0.12 eV/Å. Atoms tagged 0 stayed where the potentials put them, and those tagged 2 moved as one body. The undoped stacks' and crystalline oxides' values were calculated beforehand in the DFT code, with the same PAW files. A threshold shift is the vacuum step of a blank, which is the same stack with a layer of HfO₂, less this stack's.", "check_against_measurements": "This method missed its check: for six elements, differences between mean shifts were 0.32 V off, where 0.25 was allowed and predicting no change gives 0.44. That supports a large change's direction, and not its size. The other quantities are unchecked. No measured shift was compared for In.", "limits": "There is no silicon channel, gate metal or fixed charge, and the layer was put at the interface by hand. The potentials have no explicit long-range electrostatics. PET-MAD's energies favour large dipoles more than r²SCAN's do, so it probably exaggerates differences between layers. The slab's free faces can set its gap. The melt's height is fixed by an assumed volume for each oxide, which the added thickness mostly repeats.", "note": "This is one small glass. Its step scatters from glass to glass by 0.6 to 1.2 V, depending on the layer, so only the mean of many is a prediction. A state's shares are as the DFT code divides it among the atoms, and another division would give other shares.", "zero_of_the_shifts": "The blank only adds HfO₂ to HfO₂, which should shift nothing, yet its vacuum step lies 0.26 ± 0.05 V from that of the stack with no layer, for an unknown cause. So the zero of these shifts is unsure by about that much, and those from the blank were mostly more negative than the measured ones. This layer's mean shift is negative from the blank and positive from the stack with no layer, so the calculation doesn't show which way it moves a threshold.", "threshold_shift_of_all_cells_V": {"mean": -0.159, "standard_error": 0.066, "cells": 127, "mean_from_the_stack_with_no_layer": 0.106}, "r2SCAN": {"vacuum_step_hafnia_less_silica_eV": -0.628, "slab_gap_eV": 3.584, "highest_filled_state_shares": {"O": 0.95, "Si": 0.0, "Hf": 0.03, "In": 0.02, "Ta": 0.0}, "lowest_empty_state_shares": {"O": 0.56, "Si": 0.03, "Hf": 0.07, "In": 0.3, "Ta": 0.04}, "threshold_shift_V": 0.174, "largest_force_left_eV_per_angstrom": 0.099, "dopants": {"In": {"effective_coordination_number": 5.01, "oxygen_bond_angstrom": 2.132, "share_of_its_oxygens_on_Si": 0.38, "share_of_its_oxygens_on_Hf": 0.58}, "Ta": {"effective_coordination_number": 4.77, "oxygen_bond_angstrom": 1.935, "share_of_its_oxygens_on_Si": 0.3, "share_of_its_oxygens_on_Hf": 0.4}}, "Si_O_Si_bridges": 42, "oxygens_on_one_Si": 12, "O_O_bonds": 0}, "structure_from_the_learned_potentials": {"cell_angstrom": [10.5, 10.5, 29.0], "elements": "O O Si Si Si O O O Si O O Si O O Si O Si O Si Si O O O O O Si O Si O O O O Si O Si Si O O Si O O O O Si O O O O O O Si O O Si O O O O O O Si O Si O Si Si O O O Si Si O O O O O O O Hf O O Hf O Hf O Hf Hf O Hf O Hf Hf O O Hf O O O Hf O O O O O O Hf O O Hf O O Hf O O Hf O Hf O Hf O Hf Hf Hf O Hf O Hf O O O Hf O O O O O O O O O Hf O O Hf In In O O In Ta O O O O In Ta In O O O O O In O O O", "tags": "1110001110011001101110100001111000000010001001111010111100111110101110002211112111212211122112112221222112211121111121111221221112121211221111121111111111111111111111", "positions_angstrom": [[6.038, 7.499, 11.135], [9.719, 0.06, 10.868], [2.12, 7.792, 12.732], [5.177, 0.056, 6.75], [10.236, 8.836, 7.135], [8.065, 0.122, 8.449], [5.703, 8.375, 13.718], [1.682, 0.371, 10.612], [5.871, 0.922, 12.695], [1.141, 4.42, 7.529], [4.697, 5.555, 5.569], [0.845, 4.304, 10.44], [5.424, 2.507, 12.596], [2.021, 5.082, 5.164], [1.091, 3.98, 5.963], [1.039, 8.547, 11.746], [4.462, 7.68, 10.662], [6.965, 6.523, 6.712], [9.001, 9.891, 9.582], [4.7, 4.969, 9.275], [1.118, 5.74, 9.609], [5.476, 10.496, 8.312], [7.872, 6.633, 9.107], [4.266, 1.364, 6.35], [8.49, 2.088, 6.72], [3.159, 6.142, 5.695], [2.283, 10.496, 5.379], [4.805, 0.125, 9.82], [3.414, 7.321, 11.838], [1.314, 2.844, 9.825], [4.454, 6.567, 9.495], [9.384, 10.019, 6.34], [2.674, 8.983, 5.893], [4.204, 9.258, 6.47], [2.622, 1.268, 6.363], [8.585, 3.684, 6.376], [8.774, 4.814, 7.556], [2.877, 6.382, 7.282], [2.186, 1.473, 9.527], [6.706, 0.15, 6.143], [2.934, 7.616, 5.011], [1.292, 8.655, 6.724], [2.657, 8.991, 13.764], [8.154, 0.487, 6.871], [1.854, 2.555, 5.784], [8.028, 8.855, 10.34], [3.21, 4.454, 8.981], [4.142, 9.14, 10.062], [5.381, 4.268, 10.55], [9.471, 7.399, 6.943], [5.887, 3.951, 12.066], [7.084, 4.106, 5.785], [2.662, 3.673, 14.118], [8.81, 4.889, 11.908], [5.708, 0.34, 11.15], [8.408, 8.867, 16.927], [10.009, 3.853, 5.53], [5.543, 4.683, 7.933], [4.096, 7.05, 15.27], [8.206, 6.455, 11.674], [7.516, 7.371, 10.472], [7.603, 2.901, 15.023], [0.63, 10.153, 11.625], [2.164, 1.002, 7.922], [9.257, 7.873, 15.965], [2.068, 5.464, 8.345], [7.526, 3.929, 11.996], [3.797, 1.415, 9.797], [1.544, 4.566, 11.847], [8.352, 6.4, 7.575], [6.032, 5.204, 6.459], [10.206, 9.215, 8.716], [9.477, 3.443, 22.345], [1.971, 10.303, 21.726], [7.785, 10.049, 19.931], [2.116, 7.276, 18.046], [7.488, 1.415, 17.584], [4.928, 4.39, 16.579], [3.413, 8.704, 22.174], [1.609, 6.576, 13.721], [6.865, 5.825, 15.252], [8.521, 10.427, 18.142], [10.055, 8.787, 23.989], [5.851, 3.705, 20.819], [2.002, 1.708, 23.651], [3.182, 1.667, 21.988], [1.198, 10.276, 15.089], [5.074, 5.795, 21.071], [3.647, 1.769, 18.573], [4.231, 3.485, 22.14], [8.788, 1.524, 22.14], [0.756, 0.205, 20.028], [3.08, 8.198, 20.23], [6.912, 4.86, 22.885], [6.054, 0.062, 20.977], [0.041, 2.656, 13.07], [9.868, 7.137, 22.103], [7.314, 7.85, 23.916], [6.039, 6.724, 22.964], [2.142, 3.169, 18.114], [9.982, 10.278, 21.849], [1.606, 3.659, 21.851], [2.082, 8.755, 23.804], [6.96, 2.08, 21.346], [2.651, 10.46, 18.726], [0.728, 7.03, 23.564], [1.825, 6.919, 21.866], [10.125, 1.887, 20.545], [5.912, 7.37, 19.938], [2.409, 5.17, 19.913], [1.994, 5.134, 23.874], [0.455, 2.328, 16.817], [10.101, 3.682, 18.282], [2.805, 9.239, 16.195], [6.393, 2.799, 16.654], [5.327, 9.243, 19.319], [8.821, 5.347, 22.105], [0.22, 8.788, 19.662], [0.89, 3.567, 19.851], [9.985, 0.903, 15.587], [1.252, 7.137, 19.864], [3.125, 5.28, 22.165], [0.613, 3.492, 23.545], [5.272, 8.931, 16.577], [8.484, 8.646, 22.511], [9.997, 1.527, 23.832], [3.626, 8.816, 18.152], [10.256, 5.501, 20.133], [9.421, 6.39, 16.744], [7.481, 10.44, 22.508], [3.459, 5.03, 18.03], [10.018, 5.318, 23.886], [2.146, 1.887, 20.238], [5.498, 8.495, 21.727], [7.701, 4.582, 20.31], [8.661, 7.736, 14.492], [4.043, 6.87, 23.226], [4.409, 0.128, 22.412], [4.642, 6.757, 18.35], [7.506, 7.087, 21.409], [8.684, 5.254, 18.666], [4.738, 1.476, 20.281], [4.759, 3.702, 19.096], [0.789, 10.377, 23.438], [1.934, 7.15, 15.84], [6.052, 6.914, 16.752], [9.728, 4.381, 10.694], [7.29, 6.819, 18.576], [7.028, 6.906, 13.51], [4.458, 9.121, 14.813], [0.29, 8.518, 15.799], [7.408, 0.669, 13.052], [4.823, 1.593, 17.063], [0.518, 0.1, 13.183], [4.104, 5.002, 14.748], [0.962, 4.137, 13.633], [8.655, 4.752, 15.458], [2.433, 5.238, 16.354], [1.955, 1.319, 16.052], [0.051, 3.814, 15.476], [9.488, 5.081, 13.364], [10.394, 0.744, 18.2], [8.939, 1.6, 13.921], [7.603, 4.245, 17.398], [5.449, 5.154, 13.065], [4.885, 0.293, 13.881]]}, "structure_after_r2SCAN": {"cell_angstrom": [10.5, 10.5, 29.0], "elements": "O O Si Si Si O O O Si O O Si O O Si O Si O Si Si O O O O O Si O Si O O O O Si O Si Si O O Si O O O O Si O O O O O O Si O O Si O O O O O O Si O Si O Si Si O O O Si Si O O O O O O O Hf O O Hf O Hf O Hf Hf O Hf O Hf Hf O O Hf O O O Hf O O O O O O Hf O O Hf O O Hf O O Hf O Hf O Hf O Hf Hf Hf O Hf O Hf O O O Hf O O O O O O O O O Hf O O Hf In In O O In Ta O O O O In Ta In O O O O O In O O O", "tags": "1110001110011001101110100001111000000010001001111010111100111110101110002211112111212211122112112221222112211121111121111221221112121211221111121111111111111111111111", "positions_angstrom": [[6.07, 7.542, 11.072], [9.764, 0.173, 10.801], [2.181, 7.95, 12.666], [5.177, 0.056, 6.75], [10.236, 8.836, 7.135], [8.065, 0.122, 8.449], [6.166, 8.68, 13.586], [1.747, 0.428, 10.589], [6.051, 1.121, 12.582], [1.141, 4.42, 7.529], [4.697, 5.555, 5.569], [0.944, 4.366, 10.411], [5.544, 2.69, 12.531], [2.021, 5.082, 5.164], [1.091, 3.98, 5.963], [1.041, 8.65, 11.71], [4.506, 7.767, 10.615], [6.965, 6.523, 6.712], [9.024, 9.93, 9.576], [4.723, 5.085, 9.265], [1.102, 5.813, 9.554], [5.476, 10.496, 8.312], [7.881, 6.687, 9.082], [4.266, 1.364, 6.35], [8.49, 2.088, 6.72], [3.159, 6.142, 5.695], [2.283, 10.496, 5.379], [4.886, 0.237, 9.823], [3.437, 7.396, 11.766], [1.384, 2.893, 9.812], [4.472, 6.696, 9.402], [9.384, 10.019, 6.34], [2.674, 8.983, 5.893], [4.204, 9.258, 6.47], [2.622, 1.268, 6.363], [8.585, 3.684, 6.376], [8.774, 4.814, 7.556], [2.877, 6.382, 7.282], [2.244, 1.523, 9.508], [6.706, 0.15, 6.143], [2.934, 7.616, 5.011], [1.292, 8.655, 6.724], [2.765, 9.22, 13.579], [8.154, 0.487, 6.871], [1.854, 2.555, 5.784], [8.093, 8.901, 10.382], [3.233, 4.524, 9.031], [4.218, 9.279, 10.157], [5.447, 4.486, 10.562], [9.471, 7.399, 6.943], [6.067, 4.111, 12.018], [7.084, 4.106, 5.785], [2.966, 4.015, 13.995], [8.931, 4.967, 11.841], [5.917, 0.553, 11.026], [8.743, 9.116, 16.661], [10.009, 3.853, 5.53], [5.543, 4.683, 7.933], [4.225, 7.347, 14.745], [8.303, 6.52, 11.596], [7.546, 7.427, 10.442], [7.974, 3.154, 14.926], [0.656, 10.252, 11.575], [2.164, 1.002, 7.922], [9.72, 8.137, 15.739], [2.068, 5.464, 8.345], [7.681, 3.972, 11.855], [3.854, 1.504, 9.769], [1.738, 4.749, 11.731], [8.352, 6.4, 7.575], [6.032, 5.204, 6.459], [10.206, 9.215, 8.716], [10.162, 3.792, 22.166], [2.656, 10.652, 21.547], [8.482, 10.425, 19.699], [2.762, 7.606, 17.892], [8.085, 1.769, 17.53], [5.335, 4.493, 16.404], [4.099, 9.053, 21.996], [1.659, 6.757, 13.681], [7.22, 6.24, 15.32], [9.142, 10.766, 17.878], [10.741, 9.136, 23.811], [6.53, 4.034, 20.658], [2.687, 2.058, 23.472], [3.868, 2.016, 21.809], [1.578, 10.579, 14.917], [5.742, 6.127, 20.903], [4.252, 2.11, 18.442], [4.916, 3.834, 21.962], [9.474, 1.873, 21.961], [1.407, 0.534, 19.86], [3.81, 8.5, 20.049], [7.598, 5.208, 22.706], [6.745, 0.416, 20.784], [0.356, 2.887, 13.096], [10.553, 7.486, 21.925], [8.0, 8.199, 23.737], [6.724, 7.072, 22.786], [2.701, 3.434, 17.939], [10.667, 10.627, 21.671], [2.292, 4.008, 21.672], [2.768, 9.104, 23.626], [7.634, 2.414, 21.154], [3.258, 10.799, 18.574], [1.413, 7.379, 23.386], [2.51, 7.268, 21.687], [10.806, 2.24, 20.376], [6.523, 7.714, 19.791], [3.097, 5.501, 19.736], [2.679, 5.483, 23.695], [0.957, 2.653, 16.672], [10.676, 3.984, 18.162], [3.197, 9.558, 16.027], [6.867, 3.075, 16.596], [6.006, 9.572, 19.071], [9.507, 5.696, 21.927], [0.917, 9.107, 19.506], [1.539, 3.891, 19.681], [10.321, 1.152, 15.583], [1.907, 7.448, 19.722], [3.81, 5.629, 21.987], [1.299, 3.841, 23.366], [5.642, 9.19, 16.312], [9.169, 8.996, 22.332], [10.683, 1.876, 23.654], [4.213, 9.166, 17.957], [10.929, 5.85, 19.942], [9.906, 6.697, 16.558], [8.166, 10.789, 22.33], [4.15, 5.407, 17.884], [10.703, 5.666, 23.707], [2.804, 2.231, 20.091], [6.184, 8.844, 21.549], [8.369, 4.911, 20.163], [9.121, 7.959, 14.281], [4.729, 7.219, 23.047], [5.095, 0.477, 22.234], [5.357, 7.088, 18.105], [8.172, 7.443, 21.247], [9.306, 5.538, 18.51], [5.394, 1.812, 20.12], [5.432, 4.015, 18.913], [1.475, 10.726, 23.26], [2.287, 7.418, 15.757], [7.016, 7.686, 16.751], [9.844, 4.401, 10.664], [8.02, 7.202, 18.55], [7.371, 7.116, 13.474], [4.718, 9.246, 14.572], [0.694, 8.847, 15.722], [7.578, 0.946, 13.026], [5.413, 1.74, 16.962], [0.532, 0.276, 13.11], [4.476, 5.245, 14.674], [1.255, 4.431, 13.562], [8.976, 5.026, 15.349], [2.969, 5.57, 16.296], [2.358, 1.675, 15.711], [0.429, 4.18, 15.42], [9.633, 5.228, 13.266], [11.007, 1.054, 18.056], [9.245, 1.75, 13.83], [8.105, 4.555, 17.319], [5.834, 5.334, 13.063], [4.976, 0.432, 13.622]]}, "run_times": ["melt and quench of 2 cells with the learned potential PET-MAD, 64 runs (166 atoms): 2,047 to 6,101 s each on 4 vCPUs (AMD EPYC, Intel Xeon).", "r²SCAN relaxation, 128 runs (166 atoms): 127 to 1,337 s each on 16 vCPUs (AMD EPYC, Intel Xeon).", "HSE06 single point, 4 runs (166 atoms): 655 to 1,292 s each on 16 vCPUs (AMD EPYC, Intel Xeon)."]}